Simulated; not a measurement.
{"formula": "Pd2AuF6", "space_group": "C2/m", "property": "Mössbauer parameters", "of": {"nucleus": "197Au"}, "method": {"name": "r²SCAN+rVV10", "program": "dft", "known_error": "Those of linear gold(I) were 11 to 38% too small, and those of square-planar gold(III) up to 1.9 mm/s off, most of all where the measured one is near zero. These runs use the DFT code's usual PAW data, as the ground state did."}, "notes": ["The hyperfine field rests on the calculated magnetic order, leaves out its orbital and dipolar parts, which can be as large, and isn't given as a value. It has hardly been tested at this nucleus, and may be several times off.", "Spin–orbit coupling is left out, which can move the gradients at and beside Au. In our tests it moved some heavy elements' by next to nothing, and Bi's in Bi₂Se₃ by over half.", "The gradients are those of the magnetic state, whose order, uneven filling of the orbitals or slight distortion can give a site a gradient or an asymmetry that the structure's symmetry forbids.", "Where the asymmetry is near 1, the signs and Vzz's axis say little.", "The line was fitted to shifts from −1.47 to +2.45 mm/s, so one outside that range may be further off.", "The remaining notes are on the crystal's structure and ground state.", "Without a U, the gap in r²SCAN+rVV10 of a compound with moments on an open d shell can be several times too narrow.", "r²SCAN+rVV10 can choose the wrong magnetic order, or give one to a crystal that really has none."], "values": {"sites": {"Au": {"isomer_shift_mm_per_s": null, "quadrupole_splitting_mm_per_s": 0.42, "Vzz_1e21_V_per_m2": 3.56, "asymmetry": 0.87, "Vzz_axis": "at 51° to its shortest bond (to F)", "contact_hyperfine_field_T": null}}}, "structure": {"cell": {"a": 12.371, "b": 6.84, "c": 3.285, "beta": 97.75}, "sites": [["Pd", "4e", 0.25, 0.25, 0], ["Au", "2c", 0, 0, 0.5], ["F", "4i", 0.2397, 0, 0.3027], ["F", "8j", 0.0939, 0.2313, 0.7862]], "relaxed_in": "r²SCAN+rVV10", "starting_structure": "a calculated one from the Alexandria database"}, "ground_state": {"method": "r²SCAN+rVV10", "program": "dft", "energy_above_hull_meV_per_atom": 150, "magnetic_order": "antiferromagnetic"}, "notes_on_the_results": {"notes": ["The parameters are for atoms at rest. Velocities are for the γ ray of 77.3 keV. The splitting has the sign of eQVzz, for the ground level's tabulated quadrupole moment Q of +547 mb (Stone, IAEA, INDC(NDS)-0833, 2021).", "At Au the isomer shift comes out as −4.68 mm/s.", "At Au the calculation gives a contact hyperfine field of size 159.0 T.", "By Löwdin's projections in the DFT code, Au's d orbitals hold 9.24 electrons, and dxy + dx²−y² − (dxz + dyz)/2 − dz² is +0.17, with z along the axis of Vzz. These counts move charge from anions to cations, so they compare only between sites with like neighbours, and to about 0.03 electron. A positive imbalance makes Vzz more positive, but uneven p orbitals, which aren't counted, often outweigh it.", "The isomer shift is against a source in Pt, from the density at the nucleus by a straight line that is fitted to the measured shifts of 12 sites. It misses those by nearly a fifth of their range, so the shift isn't given as a value."]}, "run_times": {"this_property": ["r²SCAN+rVV10 single point with electric field gradients (18 atoms, 162 k-points, spin-polarised): 58 s on 4 vCPUs (Intel Xeon).", "r²SCAN+rVV10 single point (18 atoms, 162 k-points, spin-polarised): 38 s on 16 vCPUs (AMD EPYC).", "Together these used 14 vCPU-minutes."]}}